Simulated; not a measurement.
{"formula": "FePd8Au2", "space_group": "C2/m", "property": "orbital make-up of the electronic states", "method": {"name": "r²SCAN, with Löwdin's projections of the states", "program": "our DFT code", "known_error": "In our tests on 61 crystals, our DFT code and VASP agreed within 0.05 eV on a centre and 1 point on a share nine times in ten, but another choice of orbitals often changes a share by 10 to 60% of itself, and typically moves a centre by 0.1 eV, or by 0.3 for an early metal's d and 0.7 for a metal's p."}, "notes": ["Our DFT code projects the states on free atoms' orbitals, made orthogonal by Löwdin's method, and our own script averages over energy, so counts and shares are approximate.", "A shell's centre is the mean energy of the middle 80% of its filled states, over all its element's atoms, and its marks are the means around their 10% and 90% points. Its count includes its share of the bonds, so a formally empty shell has one too.", "Energies are from the Fermi level, and states are counted down to −12 eV. A shell may have gaps between its marks, so its centre is a mean and needn't be a level. Weight in a distant band can pull a mark far out, and the centre too.", "Densities of states are of both spins, and are converged to about 5%, except beside narrow peaks and in dips. Those at the Fermi level are averaged over about 0.1 eV, so beside a steep edge they take in its tail.", "The rest of the states lies in shells that aren't named, such as most elements' outer s, or in no orbital, as between the atoms. Most metals' empty p shells aren't projected on, so their neighbours' counts and shares take in part of that weight.", "These states are calculated without spin–orbit coupling, which would split Au 5d.", "The remaining notes are on the crystal's structure and ground state.", "r²SCAN puts the magnetic metals Cr, Fe and Co too low in energy beside many of their compounds, so one that has been made can seem unstable, most of all where that element is among its competing phases.", "r²SCAN can give a metal moments that are too large, or that the real one lacks, and can choose the wrong order."], "structure": {"cell": {"a": 14.146, "b": 3.944, "c": 6.223, "beta": 105.5}, "sites": [["Fe", "2a", 0, 0, 0], ["Pd", "4i", 0.0872, 0, 0.4409], ["Pd", "4i", 0.1768, 0, 0.9087], ["Pd", "4i", 0.3689, 0, 0.8295], ["Pd", "4i", 0.4568, 0, 0.27], ["Au", "4i", 0.2747, 0, 0.3612]], "relaxed_in": "r²SCAN", "starting_structure": "a calculated one from the Alexandria database"}, "values": {"filled_shells": {"Fe 3d": {"electrons_per_atom": 6.3, "centre_eV": -4.16, "lower_mark_eV": -5.4, "upper_mark_eV": -1.4}, "Pd 4d": {"electrons_per_atom": 9.3, "centre_eV": -2.53, "lower_mark_eV": -4.8, "upper_mark_eV": -0.6}, "Au 5d": {"electrons_per_atom": 9.7, "centre_eV": -4.09, "lower_mark_eV": -5.6, "upper_mark_eV": -1.5}}, "states_at_the_fermi_level_per_eV_per_atom": 0.72, "mean_states_per_eV_per_atom_in_ranges_from_the_fermi_level": {"−1.5 to 0 eV": 1.54, "−0.3 to 0 eV": 0.92, "0 to 0.3 eV": 0.56, "0 to 1.5 eV": 0.54}, "shares_at_the_fermi_level_percent": {"Pd 4d": 79, "Au 5d": 5, "Fe 3d": 4, "the rest": 12}, "states_at_the_fermi_level_per_eV_per_atom_of_its_element": {"Fe 3d": 0.35, "Pd 4d": 0.78, "Au 5d": 0.2}}, "ground_state": {"method": "r²SCAN", "program": "our DFT code", "energy_above_hull_meV_per_atom": 6, "magnetic_order": "ferromagnetic"}, "notes_on_the_results": {"notes": ["Within 1.5 eV of the Fermi level the density of states, per eV and atom and averaged over about 0.1 eV, is highest (1.88) at −1.10 eV. Within 1.5 eV of the Fermi level it is lowest (0.28) at the upper end of that range."]}, "run_times": {"this_property": ["Our DFT code, r²SCAN single point with density of states (11 atoms, 486 k-points, 3,179-point k-mesh for the density of states, spin-polarised): 3.4 min on 16 vCPUs (AMD EPYC)."]}}